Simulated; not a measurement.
{"formula": "CuInZrSe3", "space_group": "Cmcm", "property": "Bader charges", "method": {"name": "r²SCAN, with Bader's analysis of the density", "program": "our DFT code", "known_error": "In our tests on over 100 crystals, our DFT code's and VASP's mean charges of an element differed by 0.01 e in the median, and by about 0.3 e at most, in perchlorates, where our DFT code's match a calculation with all the electrons."}, "notes": ["A Bader charge is not an oxidation state: in a salt it's usually smaller, and in an alloy it also counts how the atoms share the space.", "Our own script averages the atoms' charges, and gives any maximum of the density on a bond between two like atoms of a non-metal or metalloid to those atoms.", "The remaining notes are on the crystal's structure and ground state.", "r²SCAN puts Cu's and Ag's filled d levels too high, so such a compound's gap is typically 0.6 to 1.1 eV too narrow, and can close."], "structure": {"cell": {"a": 3.845, "b": 14.426, "c": 10.137}, "sites": [["Cu", "4c", 0, 0.4647, 0.25], ["In", "4c", 0, 0.749, 0.25], ["Zr", "4a", 0, 0, 0], ["Se", "4c", 0, 0.0691, 0.25], ["Se", "8f", 0, 0.3716, 0.0532]], "relaxed_in": "r²SCAN", "starting_structure": "a calculated one from the Open Quantum Materials Database"}, "values": {"mean_charges_e": {"Cu": 0.32, "In": 0.72, "Zr": 1.99, "Se": -1.01}, "mean_basin_volumes_Å3": {"Cu": 13.4, "In": 26.4, "Zr": 13.5, "Se": 29.1}}, "ground_state": {"method": "r²SCAN", "program": "our DFT code", "energy_above_hull_meV_per_atom": 51, "magnetic_order": "none"}, "notes_on_the_results": {"notes": ["The remaining notes are on the crystal's structure and ground state.", "The crystal's relaxation began in space group Pnma with 24 atoms in the primitive cell, and ended within 0.03 Å of the higher symmetry of space group Cmcm."]}, "run_times": {"this_property": ["Our DFT code, r²SCAN single point with Bader charges (12 atoms, 144 k-points): 36 s on 4 vCPUs (Intel Xeon)."]}}